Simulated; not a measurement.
{"formula": "LuBi3O6", "space_group": "R-3", "property": "point defect", "of": {"defect": "Cl on O's site", "site": ["O", "18f", 0.021, 0.1737, 0.869]}, "method": {"name": "HSE06 supercell at one k-point, with the atoms held where r²SCAN left them after a search in PBEsol, and corrected for its size", "program": "VASP 6.6.1, with our DFT code for the band gap and the permittivities, and pydefect 0.10.1 for the correction", "known_error": "Twenty donors' levels were 0.13 eV from measured ones on average, but the eight deeper than 0.1 eV were 0.3 off and the worst 1.2."}, "notes": ["Only the nearest neighbours are listed, so longer bonds may be left out.", "In such a compound of Bi, HSE06's gap may be too wide as well as too narrow, and the levels' depths err with it.", "The remaining notes are on the crystal's structure and ground state.", "With spin–orbit coupling a gap in r²SCAN is usually too narrow, so it needn't be nearer the real one than the gap without."], "caution": "Some of these results are doubtful; see the notes after them.", "structure": {"cell": {"a": 10.336, "c": 10.951}, "sites": [["Lu", "3a", 0, 0, 0], ["Lu", "3b", 0, 0, 0.5], ["Bi", "18f", 0.0494, 0.257, 0.2058], ["O", "18f", 0.021, 0.1737, 0.869], ["O", "18f", 0.0526, 0.202, 0.3921]], "relaxed_in": "r²SCAN", "starting_structure": "a calculated one from the Materials Project"}, "values": {"host_band_gap_eV": 3.45, "stable_charges": null, "transition_levels": [{"charges": "+1/-1", "above_valence_band_eV": null, "below_conduction_band_eV": null}]}, "ground_state": {"method": "r²SCAN", "program": "our DFT code", "energy_above_hull_meV_per_atom": 67, "magnetic_order": "none"}, "notes_on_the_results": {"notes": ["Charges from +1 to −1 were calculated, in a supercell of 60 atoms whose images lie 10.3 Å apart. There, at one mean-value k-point, away from Γ, VASP relaxed 13 defect structures with PBEsol, and then, with r²SCAN, the best at each charge that the defect held. A relaxation stops, often at its first step in the second functional, once it is predicted to gain under 4 meV more in the first or 8 meV in the second, and that gain is counted. One that runs out of steps may have up to 50 meV left. The size correction (after Kumagai and Oba) uses a static permittivity of 19 to 41 by axis. Of two sites it is on the one that is lowest at a charge of +1, by 0.25 eV in PBEsol. Its other charges were started only there, and on another site its levels may differ.", "VASP then ran HSE06 on four of the defect's structures and on the perfect cell, with the atoms held. Those are the states that were stable in r²SCAN or might become so, and the hybrid hasn't tested any other charge. The valence-band top is the perfect cell's highest level, moved by r²SCAN's step from its k-point to the true top, and the gap of 3.5 eV is HSE06's by our DFT code. These values leave out spin–orbit coupling, which narrows the ground state's gap by 0.25 eV.", "The study in r²SCAN has these doubts. At a charge of −1, but for the move of the conduction-band bottom to HSE06's, electrons are bound hardly more deeply than in the perfect crystal, if at all, and may lie on the host. So that charge isn't counted. Whether a charge more negative than +1 is stable isn't known, since that turns on an energy that this method can't give. The hybrid ran only on its structures, so a level beside a charge of −1 isn't settled here either.", "As the Fermi level rises through the gap, the defect's charge seems to go from +1 to −1. (+1/−1) isn't settled, and came out 2.71 eV above the valence-band top and 0.75 eV below the conduction-band bottom. It takes more than one electron at once (negative U), and there the charge 0 lies 0.18 eV higher.", "Counting from the valence-band top, the study from r²SCAN's energies, in the same gap, has (+1/−1) at 2.68 eV. Not all of that study's levels are settled.", "At a charge of +1, it has 1 Lu at 2.59 Å, 4 Bi at 2.76 to 3.05 Å and 1 O at 3.12 Å, where O had 3 Bi at 2.21 to 2.71 Å and 1 Lu at 2.22 Å, and lies 0.9 Å off the site. At a charge of −1, it has 1 Lu at 2.61 Å, 3 Bi at 2.73 to 3.06 Å and 1 O at 3.06 Å, where O had 3 Bi at 2.21 to 2.71 Å, 1 Lu at 2.22 Å and 1 O at 2.94 Å, and lies 0.6 Å off the site, and one O atom has moved 1.5 Å off its site.", "At a charge of −1 at least one starting structure didn't settle, or rearranged the whole cell, and is left out.", "The remaining notes are on the crystal's structure and ground state.", "Without spin–orbit coupling, a wide gap in r²SCAN of an oxide of Bi is typically within about 10% of the measured edge of absorption."]}, "run_times": {"this_property": ["Our DFT code, r²SCAN single point (20 atoms, 54 k-points): 15 s on 4 vCPUs (AMD EPYC).", "Our DFT code, HSE06 single point with band energies (20 atoms, 54 k-points, bands at 1 k-point): 2.3 min on 16 vCPUs (AMD EPYC).", "Our DFT code, r²SCAN single point with band energies (20 atoms, 54 k-points, bands at 4 k-points): 6 s on 4 vCPUs (AMD EPYC 9R45).", "Our DFT code, r²SCAN DFPT Γ-point phonons, permittivity and Born charges with their ground state (20 atoms, 54 k-points, further k-points of its own for the field's response): 3.7 min on 4 vCPUs (Intel Xeon 6975P-C).", "pydefect, finite-size charge corrections, 21 runs: 2 to 3 s each on 4 vCPUs, summing to 49 s.", "Its runs, timed or not, include those on the perfect crystal, and the semilocal search for the defect's structures."]}}